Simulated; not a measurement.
{"formula": "Ga7AlP8", "space_group": "F-43m", "property": "band gap", "method": {"name": "HSE06, without phonons or spin–orbit coupling, but for the values that name the coupling", "program": "dft", "known_error": "In our tests on 150 semiconductors to which it gave 1 to 4 eV, HSE06 missed the measured gap by 0.3 eV on average, and was up to about 1 eV too narrow in ionic ones."}, "notes": ["Whether the gap is direct is left open, since the calculated cell is nearly 8 copies of a smaller one, whose bands it folds together."], "structure": {"cell": {"a": 10.912}, "sites": [["Ga", "4a", 0, 0, 0], ["Ga", "24g", 0.0001, 0.25, 0.25], ["Al", "4b", 0.5, 0.5, 0.5], ["P", "16e", 0.375, 0.375, 0.375], ["P", "16e", 0.875, 0.875, 0.875]], "relaxed_in": "r²SCAN", "starting_structure": "an ordered model of a disordered alloy, made by putting other elements into a structure from the Materials Project or the Crystallography Open Database and relaxing it with the learned potential PET-OMat"}, "values": {"band_gap_eV": 2.26, "gap_type": null, "least_direct_gap_eV": null, "band_gap_with_spin_orbit_eV": 2.23}, "ground_state": {"method": "r²SCAN", "program": "dft", "energy_above_hull_meV_per_atom": 2, "band_gap_eV": 1.86, "magnetic_order": "none"}, "notes_on_the_results": {"notes": ["The gap with spin–orbit coupling is HSE06's, less the 0.03 eV that the coupling takes from the gap in r²SCAN on this structure."]}, "run_times": {"this_property": ["HSE06 single point with band energies (16 atoms, 3×3×3 k-mesh, bands at 2 k-points): 21 s on 16 vCPUs (AMD EPYC).", "r²SCAN+SOC single point with band energies (16 atoms, 3×3×3 k-mesh, with a search for the band edges over many further k-points): 27 s on 16 vCPUs (AMD EPYC).", "Together these used 13 vCPU-minutes.", "Of these, the runs added for a study of the band edges with spin–orbit coupling (methods run: r²SCAN+SOC) used 7.2 vCPU-minutes.", "A calculation may also rest on runs that weren't added for it."]}}